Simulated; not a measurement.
{"material": "amorphous WO₃", "defect": "F in place of O", "method": "These results are calculated by density functional theory, in the hybrid HSE06 unless a key names another functional. The film is modelled by 6 periodic cells, with no surface, which were chosen from 7 for a low energy and a wide gap. First the learned potential PET-MAD-S 1.6 quenched them from the melt at about 70 K/ps, with springs to keep hot anions from pairing. r²SCAN then aged each by keeping whichever of over 100 local disturbances lowered it, and r²SCAN+rVV10 relaxed it to zero stress. Plain r²SCAN then relaxed its atoms once more. Each site is a random O atom of a cell. The film only relaxes about the defect, and isn't melted or annealed with it, so an impurity that was there during growth may be bonded otherwise. Our plane-wave PAW DFT code relaxed each charge at fixed volume and spin, first in r²SCAN (500 eV) from distorted starts and from the neighbouring charges' structures, and then in HSE06 (450 eV) from the best of those, at Γ. Spin–orbit coupling and zero-point motion are left out. Charged cells have Kumagai and Oba's correction, and vertical levels that of Gake et al., both in our own code, with the film's dielectric constants from perturbation theory in r²SCAN, at Γ in one to three of its cells.", "known_error": "In our tests, mostly on vacancies, H and main-group guests in oxides and nitrides, a site's thermodynamic level in HSE06 moved by 0.05 eV in VASP at the same structures (root mean square), by 0.2 in a cell four times as large, and by 0.2 with 60% more starts, which moved a mean of six sites by 0.1. Most hardly moved, and a few by 1 eV or more. Those starts moved HSE06's vertical levels by 0.4 eV, and formation energies in both HSE06 and r²SCAN by 0.2, apart from two sites in Si₃N₄. Where we compared them, HSE06's gaps of such cells lay from about 1.5 eV under measured ones (SiO₂ and AlN) to about 1 over (Nb₂O₅), so whether a level near an edge is in a real film's gap isn't settled.", "check_against_measurements": "In HSE06, eleven vertical levels in amorphous oxides were 0.9 eV from measured absorption, photoemission and detrapping energies (root mean square), which misses our bar of 0.6, though an absorption also has the attraction that these leave out. The error in a change was 1.2 eV, against 2.1 for predicting none. HSE06's thermodynamic levels in two silicate glasses failed against redox potentials in melts: under 80% of pairs were in order, and changes were worse than predicting none. A melt compensates each charge and these cells don't, and the errors follow the defect's charge, by about 1 eV for each unit.", "definitions": "A level is the Fermi level at which two relaxed charges are equal in energy, whatever barrier lies between them. A vertical level keeps the atoms of its first charge, and has no attraction between electron and hole. Each method's edges are its own highest filled and lowest empty levels of the same cell with nothing added. They can be tail states, and they and the film's own traps can lie on the miscoordinated atoms that a fast quench leaves. U is the level at which a charge gains an electron less that at which it loses one. It is given only at sites where every carrier is on or beside the defect, so its mean needn't be the difference of the mean levels. A carrier counts as spread if under about half of it lies in a sphere of 15 atoms' volume. So small a cell can't hold a shallow, hydrogen-like state. A state with no unpaired electron is spin-restricted. Each method has its own state of each charge, which is the lowest that it found, except that one with a spread carrier has to be 0.7 eV lower to count, and one with a carrier trapped elsewhere 0.5 eV. Charges that weren't tried can be lower, as the film itself can trap further carriers. A bond is any contact within 0.45 Å of the covalent radii's sum that no third atom bridges at over 80°. Formation energies have the Fermi level at the method's own valence edge, and exchange atoms with F₂ molecules and O₂ molecules. They leave out what the glass itself gained, where undoing the defect shows a gain. An atom's spin or share is that in its Voronoi cell.", "charges_tried": ["+1", "0", "−1"], "site": "3 of 6", "place_angstrom": [4.78, 4.95, 12.53], "bonds_of_the_O_that_was_there_in_r2scan": "W at 1.90, W at 1.91 Å", "the_host_cells_atoms_by_number_of_bonds_in_r2scan": {"O": {"1": 17, "2": 60, "3": 4}, "W": {"5": 13, "6": 14}}, "structure_before_relaxing_made_from_the_r2scan_host": {"lattice_angstrom": [[13.076, 2.743, 0.456], [2.852, 10.944, 2.184], [0.395, 2.059, 14.539]], "positions_angstrom": {"O1": [8.55, 12.13, 15.22], "O2": [10.51, 5.98, 4.17], "O3": [5.85, 3.83, 6.12], "O4": [2.91, 10.72, 3.11], "O5": [12.76, 9.62, 3.88], "O6": [4.72, 9.64, 12.73], "O7": [7.08, 9.39, 11.33], "O8": [12.87, 6.83, 3.3], "O9": [10.05, 4.89, 6.62], "O10": [13.39, 7.77, 11.85], "O11": [3.62, 7.99, 7.64], "O12": [14.14, 7.93, 5.31], "O13": [7.73, 2.81, 4.44], "O14": [4.32, 8.75, 2.22], "O15": [5.36, 11.27, 7.78], "O16": [4.28, 4.92, 7.91], "O17": [10.1, 7.51, 7.58], "O18": [7.68, 4.61, 8.01], "O19": [5.98, 8.4, 14.82], "O20": [10.49, 11.22, 4.57], "O21": [10.87, 10.92, 14.27], "O22": [13.02, 7.49, 15.55], "O23": [7.53, 10.27, 8.55], "O24": [6.2, 11.68, 1.29], "O25": [10.71, 8.49, 5.16], "O26": [15.04, 8.64, 7.47], "O27": [14.76, 5.8, 6.96], "O28": [2.77, 11.97, 0.78], "O29": [8.43, 6.86, 5.55], "O30": [8.42, 12.11, 6.99], "O31": [10.35, 10.4, 7.93], "O32": [9.4, 5.57, 13.91], "O33": [11.16, 7.65, 13.64], "O34": [6.84, 6.98, 10.2], "O35": [11.23, 9.99, 1.83], "O36": [4.05, 6.64, 10.38], "O37": [4.61, 10.13, 0.04], "O38": [5.66, 3.57, 2.86], "O39": [11.34, 9.56, 16.38], "O40": [10.44, 7.19, 16.1], "O41": [0.83, 9.67, 4.92], "O42": [7.0, 10.67, 13.68], "O43": [9.21, 9.17, 3.04], "O44": [5.45, 9.0, 9.21], "O45": [8.83, 9.38, 15.59], "O46": [13.3, 12.42, 14.07], "O47": [3.81, 6.3, 5.14], "O48": [15.44, 7.12, 3.03], "O49": [1.76, 12.27, 4.91], "O50": [2.87, 2.23, 1.25], "O51": [5.73, 6.54, 6.66], "O52": [5.84, 4.56, 9.98], "O53": [6.24, 2.3, 8.39], "O54": [7.56, 7.81, 7.87], "O55": [4.88, 6.03, 2.67], "O56": [3.48, 8.89, 4.68], "O57": [11.6, 9.11, 10.33], "O58": [13.94, 6.94, 9.09], "O59": [14.42, 9.64, 10.0], "O60": [1.92, 9.33, 0.82], "O61": [5.92, 7.24, 12.45], "O62": [7.08, 13.35, 13.02], "O63": [12.45, 8.51, 8.16], "O64": [5.74, 9.25, 6.57], "O65": [8.31, 8.07, 13.43], "O66": [9.14, 8.62, 9.79], "O67": [13.09, 9.58, 13.94], "O68": [2.41, 6.97, 3.1], "O69": [7.97, 9.53, 5.87], "O70": [7.37, 4.7, 1.19], "O71": [2.16, 5.14, 13.46], "O72": [14.06, 10.79, 16.21], "O73": [3.77, 3.1, 4.56], "O74": [3.19, 10.45, 9.34], "O75": [5.96, 7.81, 4.36], "O76": [6.43, 11.79, 5.38], "O77": [2.98, 10.42, 6.64], "O78": [14.33, 4.87, 4.31], "O79": [12.19, 6.49, 6.43], "O80": [4.96, 5.92, 14.9], "W81": [13.32, 8.36, 10.1], "W82": [6.05, 2.9, 4.58], "W83": [6.25, 8.97, 13.02], "W84": [6.11, 3.97, 8.11], "W85": [6.86, 12.35, 14.35], "W86": [5.43, 5.96, 11.06], "W87": [10.3, 6.44, 6.01], "W88": [4.3, 7.65, 3.67], "W89": [3.29, 2.5, -0.5], "W90": [7.25, 8.71, 9.65], "W91": [13.79, 7.16, 7.08], "W92": [2.29, 10.52, 4.94], "W93": [5.59, 4.89, 1.45], "W94": [12.93, 7.74, 13.76], "W95": [9.77, 10.81, 15.77], "W96": [3.7, 6.34, 6.94], "W97": [1.13, 5.73, 3.07], "W98": [10.63, 8.91, 8.68], "W99": [15.82, 5.36, 3.66], "W100": [10.87, 9.71, 3.89], "W101": [6.96, 7.74, 6.19], "W102": [11.5, 5.9, 2.62], "W103": [9.32, 7.13, 14.56], "W104": [7.03, 10.77, 6.8], "W105": [12.69, 11.17, 15.01], "W106": [3.22, 10.26, 1.34], "W107": [4.17, 9.89, 8.09], "F108": [4.78, 4.95, 12.53]}}, "gap_in_hse06_ev": 3.6, "gap_in_r2scan_ev": 2.44, "levels": [{"charges": "+1/0", "above_valence_edge_in_hse06_ev": 3.41, "below_conduction_edge_in_hse06_ev": 0.18, "above_valence_edge_in_r2scan_ev": 2.28, "notes_on_hse06": ["Here the spin changes on the atoms beside the F, and hardly on the F itself."]}, {"charges": "0/−1", "above_valence_edge_in_hse06_ev": 3.11, "below_conduction_edge_in_hse06_ev": 0.48, "above_valence_edge_in_r2scan_ev": 2.48, "notes_on_hse06": ["Here a carrier lies mainly on the film's atoms beyond the defect's first neighbours at charge −1, in a trap that the film has anyway or that the defect made."]}, {"charges": "+1/−1", "above_valence_edge_in_hse06_ev": 3.26, "below_conduction_edge_in_hse06_ev": 0.33, "above_valence_edge_in_r2scan_ev": 2.38, "notes_on_hse06": ["Here a carrier lies mainly on the film's atoms beyond the defect's first neighbours at charge −1, in a trap that the film has anyway or that the defect made."]}], "vertical_levels": [{"from_charge": "0", "to_charge": "+1", "above_valence_edge_in_hse06_ev": 2.13, "below_conduction_edge_in_hse06_ev": 1.47}], "states_in_hse06": [{"charge": "+1", "unpaired_electrons": 0, "lowest_of_the_charges_tried_at_fermi_levels": "below 3.26 eV", "formation_energy_in_hse06_ev": -3.33, "formation_energy_in_r2scan_ev": -2.45, "correction_included_in_hse06_ev": 0.0, "bonds_of_the_added_F": "W at 2.03, W at 2.15 Å", "unpaired_electrons_tried_in_either_method": [0], "starts": {"HSE06": 2, "r²SCAN": 9}, "largest_force_ev_per_angstrom": 0.01, "relaxed_positions_of_atoms_that_moved_over_0.15_angstrom": {"O1": [8.59, 12.01, 15.04], "O4": [2.73, 10.65, 3.11], "O6": [4.6, 9.58, 12.5], "O9": [9.99, 5.25, 6.85], "O13": [7.7, 2.89, 4.24], "O14": [4.17, 8.72, 2.18], "O17": [10.12, 7.93, 7.52], "O18": [7.75, 4.28, 8.1], "O19": [5.78, 8.23, 14.67], "O20": [10.56, 11.3, 4.37], "O21": [10.99, 10.85, 14.21], "O24": [6.44, 11.71, 1.29], "O25": [10.7, 8.59, 5.03], "O29": [8.43, 7.03, 5.52], "O31": [10.49, 10.71, 8.18], "O33": [11.07, 7.68, 13.77], "O36": [4.16, 6.67, 10.13], "O37": [4.6, 10.27, 0.19], "O38": [5.49, 3.55, 2.83], "O40": [10.33, 7.12, 16.27], "O41": [0.77, 9.7, 5.07], "O42": [6.77, 10.57, 13.78], "O43": [9.25, 9.24, 2.89], "O45": [9.01, 9.32, 15.45], "O46": [13.48, 12.36, 14.01], "O50": [2.66, 2.11, 1.29], "O53": [6.09, 2.15, 8.4], "O57": [11.63, 9.26, 10.46], "O59": [14.47, 9.61, 10.22], "O61": [5.8, 7.15, 12.39], "O62": [6.99, 13.2, 12.97], "O63": [12.48, 8.66, 8.3], "O65": [8.19, 7.98, 13.4], "O79": [12.17, 6.69, 6.52], "O80": [4.92, 5.75, 14.86], "W83": [6.12, 8.95, 12.82], "W84": [6.13, 3.81, 8.12], "W86": [5.51, 6.02, 10.88], "W87": [10.28, 6.71, 6.1], "W88": [4.0, 7.57, 3.56], "W89": [3.24, 2.43, -0.34], "W90": [7.32, 8.69, 9.41], "W91": [13.79, 7.21, 7.24], "W95": [9.86, 10.81, 15.65], "W97": [0.93, 5.47, 3.15], "W98": [10.69, 9.17, 8.8], "W100": [10.91, 9.77, 3.74], "W101": [6.83, 7.85, 5.86], "W102": [11.29, 5.79, 2.65], "W105": [12.84, 11.13, 14.94], "F108": [4.66, 4.92, 12.36]}}, {"charge": "0", "unpaired_electrons": 1, "carriers": "on or beside the defect", "formation_energy_in_hse06_ev": 0.09, "formation_energy_in_r2scan_ev": -0.18, "bonds_of_the_added_F": "W at 2.05, W at 2.09 Å", "atoms_with_most_spin": [{"atom": "W89", "spin": 0.64, "from_the_added_atom_angstrom": 2.1, "bonds": "O at 1.73, O at 1.84, O at 1.87, O at 2.02, F at 2.09 Å"}], "other_minima": [{"uncorrected_energy_over_this_in_hse06_ev": -0.28, "unpaired_electrons": 1, "carriers": "some trapped elsewhere in the film"}], "unpaired_electrons_tried_in_either_method": [1], "starts": {"HSE06": 3, "r²SCAN": 10}, "largest_force_ev_per_angstrom": 0.028, "relaxed_positions_of_atoms_that_moved_over_0.15_angstrom": {"O1": [8.63, 12.02, 14.94], "O6": [4.62, 9.54, 12.57], "O9": [9.99, 5.22, 6.82], "O13": [7.79, 2.73, 4.58], "O14": [4.17, 8.71, 2.17], "O17": [10.13, 7.9, 7.5], "O18": [7.74, 4.23, 8.08], "O19": [5.91, 8.26, 14.7], "O20": [10.49, 11.28, 4.34], "O21": [11.02, 10.84, 14.17], "O24": [6.46, 11.66, 1.23], "O25": [10.66, 8.57, 5.0], "O29": [8.42, 7.01, 5.54], "O31": [10.48, 10.69, 8.15], "O35": [11.23, 9.92, 1.67], "O36": [4.19, 6.7, 10.23], "O38": [5.88, 3.73, 2.96], "O40": [10.37, 7.1, 16.2], "O42": [6.81, 10.61, 13.75], "O43": [9.22, 9.23, 2.84], "O45": [9.02, 9.32, 15.39], "O46": [13.48, 12.38, 14.0], "O50": [2.68, 2.1, 1.28], "O53": [6.03, 2.14, 8.46], "O57": [11.65, 9.24, 10.44], "O59": [14.48, 9.6, 10.17], "O62": [6.92, 13.27, 12.95], "O63": [12.49, 8.64, 8.27], "O73": [3.85, 3.08, 4.41], "O79": [12.17, 6.67, 6.49], "O80": [4.98, 5.76, 15.05], "W83": [6.18, 8.99, 12.87], "W84": [6.11, 3.81, 8.19], "W86": [5.58, 6.06, 10.93], "W87": [10.27, 6.68, 6.06], "W88": [3.99, 7.55, 3.55], "W90": [7.33, 8.75, 9.41], "W95": [9.86, 10.82, 15.59], "W97": [0.9, 5.48, 3.14], "W98": [10.69, 9.14, 8.77], "W100": [10.87, 9.76, 3.72], "W101": [6.82, 7.84, 5.88], "W102": [11.29, 5.79, 2.62], "W105": [12.84, 11.14, 14.92], "F108": [4.8, 4.86, 12.39]}}, {"charge": "−1", "unpaired_electrons": 2, "carriers": "some trapped elsewhere in the film", "lowest_of_the_charges_tried_at_fermi_levels": "above 3.26 eV", "formation_energy_in_hse06_ev": 3.2, "formation_energy_in_r2scan_ev": 2.3, "correction_included_in_hse06_ev": 0.07, "bonds_of_the_added_F": "W at 2.02, W at 2.18 Å", "atoms_with_most_spin": [{"atom": "W93", "spin": 0.53, "from_the_added_atom_angstrom": 4.3, "bonds": "O at 1.77, O at 1.83, O at 1.89, O at 1.94, O at 1.96 Å"}, {"atom": "W87", "spin": 0.48, "from_the_added_atom_angstrom": 8.6, "bonds": "O at 1.67, O at 1.95, O at 1.95, O at 1.97, O at 1.99, O at 2.26 Å"}, {"atom": "W83", "spin": 0.12, "from_the_added_atom_angstrom": 4.3, "bonds": "O at 1.68, O at 1.84, O at 1.92, O at 1.97, O at 1.97, O at 2.32 Å"}, {"atom": "W91", "spin": 0.11, "from_the_added_atom_angstrom": 6.9, "bonds": "O at 1.67, O at 1.81, O at 1.98, O at 2.00, O at 2.02, O at 2.23 Å"}], "other_minima": [{"uncorrected_energy_over_this_in_hse06_ev": 0.09, "unpaired_electrons": 2}, {"uncorrected_energy_over_this_in_hse06_ev": 0.2, "unpaired_electrons": 0}], "unpaired_electrons_tried_in_either_method": [0, 2], "starts": {"HSE06": 5, "r²SCAN": 16}, "largest_force_ev_per_angstrom": 0.028, "relaxed_positions_of_atoms_that_moved_over_0.15_angstrom": {"O4": [2.61, 10.57, 3.06], "O17": [10.16, 7.7, 7.56], "O18": [7.67, 4.39, 8.06], "O19": [5.81, 8.27, 14.69], "O24": [6.49, 11.78, 1.28], "O31": [10.45, 10.52, 7.97], "O34": [6.87, 7.01, 10.04], "O36": [4.14, 6.79, 10.25], "O37": [4.69, 10.26, 0.22], "O41": [0.73, 9.67, 5.12], "O50": [2.57, 2.06, 1.27], "O53": [6.06, 2.22, 8.47], "O60": [1.96, 9.29, 0.62], "O63": [12.54, 8.67, 8.22], "O80": [4.89, 5.73, 14.92], "W86": [5.52, 6.11, 10.92], "W89": [3.24, 2.48, -0.31], "F108": [4.66, 5.0, 12.36]}}]}